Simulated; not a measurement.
{"formula": "AgMg2InS4", "space_group": "I-42m", "property": "point defect", "of": {"defect": "Co on Mg's site"}, "method": {"name": "HSE06 supercell at one k-point, with the atoms held where r²SCAN left them after a search in PBEsol, and corrected for its size", "program": "VASP 6.6.1, with our DFT code for the band gap and the permittivities, and pydefect 0.10.1 for the correction", "known_error": "Twelve levels of V to Ni in five semiconductors, none an oxide or halide, lay 0.2 eV too near the valence band on average and up to 0.75."}, "notes": ["Charges from +3 to −3 were calculated, in a supercell of 48 atoms whose images lie 10.8 Å apart. There, at one mean-value k-point, away from Γ, VASP relaxed 35 defect structures with PBEsol, and then, with r²SCAN, the best at each charge that the defect held. A relaxation stops, often at its first step in the second functional, once it is predicted to gain under 4 meV more in the first or 8 meV in the second, and that gain is counted. One that runs out of steps may have up to 50 meV left. The size correction (after Kumagai and Oba) uses a static permittivity of 7.4 to 7.6 by axis.", "VASP then ran HSE06 on five of the defect's structures and on the perfect cell, with the atoms held. Those are the states that were stable in r²SCAN or might become so, with any other spin that lay lowest in PBEsol but that neither of the two could hold, and the hybrid hasn't tested any other charge. The valence-band top is the perfect cell's highest level, moved by r²SCAN's step from its k-point to the true top, and the gap of 2.8 eV is HSE06's by our DFT code.", "Where Co has a partly filled d or f shell, its levels are less sure, since its structures and spins come from semilocal functionals, and a hybrid too can misplace such a shell.", "Only the nearest neighbours are listed, so longer bonds may be left out.", "The remaining notes are on the crystal's structure and ground state.", "r²SCAN puts Cu's and Ag's filled d levels too high, so such a compound's gap is typically 0.6 to 1.1 eV too narrow, and can close."], "caution": "Some of these results are doubtful; see the notes after them.", "structure": {"cell": {"a": 5.797, "c": 11.238}, "sites": [["Ag", "2a", 0, 0, 0], ["Mg", "4d", 0, 0.5, 0.25], ["In", "2b", 0, 0, 0.5], ["S", "8i", 0.2429, 0.2429, 0.3698]], "relaxed_in": "r²SCAN", "starting_structure": "a calculated one from the Alexandria database"}, "values": {"host_band_gap_eV": 2.82, "stable_charges": [0], "transition_levels": []}, "ground_state": {"method": "r²SCAN", "program": "our DFT code", "energy_above_hull_meV_per_atom": 15, "magnetic_order": "none"}, "notes_on_the_results": {"notes": ["The defect is neutral at every Fermi level, with no level found in the gap. No positive state was found to be stable in the gap (though the crossing (+1/0) lies only 0.18 eV inside the valence band). No negative state was found to be stable in the gap (though the crossing (0/−1) lies only 0.30 eV inside the conduction band).", "Counting from the valence-band top, the study from r²SCAN's energies, in the same gap, has (+1/0) at 0.37 eV.", "At a charge of 0, with three unpaired electrons and 93% of the atoms' spin on one Co, it has 4 S at 2.31 Å, where Mg had 4 S at 2.45 Å.", "In HSE06 some of the charge is in a band at a charge of +2 and −3, so those are left out.", "HSE06 often makes so wide a gap too narrow, by a few tenths of an eV or, in the widest, by over 2 eV, so levels may lie further from one edge or both than is given, and one just inside the true gap may be missed."]}, "run_times": {"this_property": ["Our DFT code, r²SCAN single point (8 atoms, 75 k-points): 7 s on 4 vCPUs (AMD EPYC).", "Our DFT code, HSE06 single point (8 atoms, 75 k-points): 27 s on 16 vCPUs (AMD EPYC).", "Our DFT code, r²SCAN single point with band energies (8 atoms, 5×5×5 k-mesh, bands at 4 k-points): 8 s on 4 vCPUs (AMD EPYC).", "Our DFT code, r²SCAN DFPT Γ-point phonons, permittivity and Born charges with their ground state (8 atoms, 75 k-points, further k-points of its own for the field's response): 19 s on 16 vCPUs (AMD EPYC).", "pydefect, finite-size charge corrections, 45 runs: 2 to 5 s each on 4 vCPUs (AMD EPYC), summing to 1.9 min.", "Its runs, timed or not, include those on the perfect crystal, and the semilocal search for the defect's structures."]}}